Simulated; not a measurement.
{"formula": "C10H16ClN2S4Sb", "space_group": "P-1", "property": "Mössbauer parameters", "of": {"nucleus": "121Sb"}, "method": {"name": "r²SCAN+rVV10", "program": "dft", "known_error": "In our tests its isomer shifts missed 16 measured ones by 0.5 mm/s on average, and its quadrupole couplings missed 83 measured ones of various elements, three of them Sb's, by 10% in the median."}, "notes": ["The parameters are for atoms at rest. Velocities are for the γ ray of 37.13 keV. The coupling is eQVzz, for the ground level's tabulated quadrupole moment Q of −543 mb (Stone, IAEA, INDC(NDS)-0833, 2021).", "The isomer shift is against InSb, from the density at the nucleus by a straight line that is fitted to the measured shifts of 16 sites. In our tests that line put InSb itself at +0.47 mm/s, and not at zero. How well it ranks similar crystals hasn't been tested.", "Spin–orbit coupling is left out, which can move the gradients at and beside Sb. In our tests it moved some heavy elements' by next to nothing, and Bi's in Bi₂Se₃ by over half.", "The remaining notes are on the crystal's structure and ground state.", "In a crystal of molecules, the gap in r²SCAN+rVV10 was typically 35 to 45% narrower than by G₀W₀ in our tests."], "values": {"sites": {"Sb": {"isomer_shift_mm_per_s": -5.78, "quadrupole_coupling_mm_per_s": 8.34, "Vzz_1e21_V_per_m2": -19.0, "asymmetry": 0.16, "Vzz_axis": "at 36° to its shortest bond (to S)"}}}, "structure": {"cell": {"a": 6.221, "b": 10.263, "c": 13.105, "alpha": 111.06, "beta": 91.19, "gamma": 102.71}, "sites": [["N", "2i", 0.1199, 0.2443, 0.0772], ["N", "2i", 0.3429, 0.87, 0.5733], ["H", "2i", -0.0044, 0.8408, 0.5605], ["H", "2i", 0.0462, 0.8952, 0.7412], ["H", "2i", 0.0625, 0.3838, 0.5971], ["H", "2i", 0.049, 0.4389, 0.1752], ["H", "2i", 0.0921, 0.039, 0.0839], ["H", "2i", 0.13, 0.905, 0.4636], ["H", "2i", 0.1496, 0.6684, 0.9407], ["H", "2i", 0.126, 0.2823, 0.3048], ["H", "2i", 0.189, 0.6764, 0.3552], ["H", "2i", 0.2345, 0.6793, 0.7413], ["H", "2i", 0.1455, 0.5934, 0.5571], ["H", "2i", 0.2925, 0.8409, 0.8587], ["H", "2i", 0.2943, 0.5235, 0.4438], ["H", "2i", 0.3306, 0.1717, 0.1606], ["H", "2i", 0.4307, 0.25, 0.5035], ["H", "2i", 0.4871, 0.2526, 0.3715], ["Sb", "2i", 0.4623, 0.6931, 0.1709], ["C", "2i", 0.0413, 0.6713, 0.8754], ["C", "2i", 0.0199, 0.1957, 0.2349], ["C", "2i", 0.1097, 0.6767, 0.429], ["C", "2i", 0.1282, 0.8314, 0.5066], ["C", "2i", 0.1606, 0.75, 0.8064], ["C", "2i", 0.1538, 0.1524, 0.1375], ["C", "2i", 0.2351, 0.2558, 0.9966], ["C", "2i", 0.2421, 0.6187, 0.495], ["C", "2i", 0.4327, 0.0002, 0.6468], ["C", "2i", 0.4398, 0.7453, 0.5513], ["S", "2i", 0.2065, 0.3761, 0.9352], ["S", "2i", 0.2755, 0.1278, 0.6696], ["S", "2i", 0.3133, 0.9546, 0.2826], ["S", "2i", 0.4177, 0.1498, 0.9476], ["Cl", "2i", 0.4711, 0.494, 0.7422]], "relaxed_in": "r²SCAN+rVV10", "starting_structure": "a measured one from the Crystallography Open Database"}, "ground_state": {"method": "r²SCAN+rVV10", "program": "dft", "energy_above_hull_meV_per_atom": 138, "magnetic_order": "none"}, "notes_on_the_results": {"notes": ["By Löwdin's projections, Sb's valence shell holds 1.86 s and 2.30 p electrons, of which the p orbital along the axis of Vzz holds 0.88 electrons, and the two across it 0.71 each on average. These counts move charge from anions to cations, so they compare only between sites with like neighbours, and to about 0.03 electron. In our tests an imbalance of under 0.2 electron followed the gradient poorly. In a few test crystals an s electron was worth about −19 mm/s of shift, and a p electron +1.", "The remaining notes are on the crystal's structure and ground state.", "Its volume ends 5% smaller than in the measured structure from which it began. The calculation leaves out thermal and zero-point expansion."]}, "run_times": {"this_property": ["r²SCAN+rVV10 single point with electric field gradients (68 atoms, 72 k-points): 34 s on 16 vCPUs (AMD EPYC).", "r²SCAN+rVV10 single point (68 atoms, 72 k-points): 52 s on 16 vCPUs (AMD EPYC).", "Together these used 23 vCPU-minutes."]}}